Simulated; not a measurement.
{"formula": "Sc2Co12As7", "space_group": "P-6", "property": "orbital make-up of the electronic states", "method": {"name": "r²SCAN, with Löwdin's projections of the states", "program": "our DFT code", "known_error": "In our tests on 61 crystals, our DFT code and VASP agreed within 0.05 eV on a centre and 1 point on a share nine times in ten, but another choice of orbitals often changes a share by 10 to 60% of itself, and typically moves a centre by 0.1 eV, or by 0.3 for an early metal's d and 0.7 for a metal's p."}, "notes": ["Our DFT code projects the states on free atoms' orbitals, made orthogonal by Löwdin's method, and our own script averages over energy, so counts and shares are approximate.", "A shell's centre is the mean energy of the middle 80% of its filled states, over all its element's atoms, and its marks are the means around their 10% and 90% points. Its count includes its share of the bonds, so a formally empty shell has one too.", "Energies are from the Fermi level, and states are counted down to −12 eV, or −17 for Sc 3d, As 4s and As 4p. A shell may have gaps between its marks, so its centre is a mean and needn't be a level. Weight in a distant band can pull a mark far out, and the centre too.", "Densities of states are of both spins, and are converged to about 5%, except beside narrow peaks and in dips. Those at the Fermi level are averaged over about 0.1 eV, so beside a steep edge they take in its tail.", "The rest of the states lies in shells that aren't named, such as most elements' outer s, or in no orbital, as between the atoms. Most metals' empty p shells aren't projected on, so their neighbours' counts and shares take in part of that weight.", "The d shell of Sc is wide enough to take in part of the neighbours' states, so its weight in the filled states and at the Fermi level can be too high.", "The remaining notes are on the crystal's structure and ground state.", "r²SCAN puts the magnetic metals Cr, Fe and Co too low in energy beside many of their compounds, so one that has been made can seem unstable, most of all where that element is among its competing phases.", "r²SCAN can give a metal moments that are too large, or that the real one lacks, and can choose the wrong order."], "structure": {"cell": {"a": 9.167, "c": 3.703}, "sites": [["Sc", "1a", 0, 0, 0], ["Sc", "1d", "1/3", "2/3", 0.5], ["Co", "3j", 0.0957, 0.3909, 0], ["Co", "3j", 0.3869, 0.211, 0], ["Co", "3k", 0.0501, 0.7647, 0.5], ["Co", "3k", 0.5481, 0.1203, 0.5], ["As", "1e", "2/3", "1/3", 0], ["As", "3j", 0.0829, 0.6303, 0], ["As", "3k", 0.2535, 0.0414, 0.5]], "relaxed_in": "r²SCAN", "starting_structure": "a calculated one from the Open Quantum Materials Database"}, "values": {"filled_shells": {"Sc 3d": {"electrons_per_atom": 2.0, "centre_eV": -2.58, "lower_mark_eV": -7.9, "upper_mark_eV": -0.4}, "Co 3d": {"electrons_per_atom": 7.9, "centre_eV": -2.12, "lower_mark_eV": -4.5, "upper_mark_eV": -0.8}, "As 4s": {"electrons_per_atom": 1.6, "centre_eV": -12.8, "lower_mark_eV": -13.7, "upper_mark_eV": -9.1}, "As 4p": {"electrons_per_atom": 3.8, "centre_eV": -5.24, "lower_mark_eV": -7.1, "upper_mark_eV": -2.6}}, "states_at_the_fermi_level_per_eV_per_atom": 0.37, "mean_states_per_eV_per_atom_in_ranges_from_the_fermi_level": {"−1.5 to 0 eV": 1.21, "−0.3 to 0 eV": 0.34, "0 to 0.3 eV": 0.34, "0 to 1.5 eV": 0.62}, "shares_at_the_fermi_level_percent": {"Co 3d": 64, "As 4p": 17, "Sc 3d": 13, "As 4s": 1, "the rest": 5}, "states_at_the_fermi_level_per_eV_per_atom_of_its_element": {"Sc 3d": 0.49, "Co 3d": 0.41, "As 4s": 0.012, "As 4p": 0.19}}, "ground_state": {"method": "r²SCAN", "program": "our DFT code", "energy_above_hull_meV_per_atom": 48, "magnetic_order": "ferromagnetic"}, "notes_on_the_results": {"notes": ["Within 1.5 eV of the Fermi level the density of states, per eV and atom and averaged over about 0.1 eV, is highest (1.98) at −1.20 eV. It stays above half of that from −2.88 to −0.53 eV, which reaches beyond those 1.5 eV. Within 1.5 eV of the Fermi level it is lowest (0.31) at −0.15 eV."]}, "run_times": {"this_property": ["Our DFT code, r²SCAN single point with density of states (21 atoms, 250 k-points, 1,458-point k-mesh for the density of states, spin-polarised): 4.6 min on 16 vCPUs (AMD EPYC)."]}}